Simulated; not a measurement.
{"formula": "Cu2HgSiTe2S2", "space_group": "C2", "property": "point defect", "of": {"defect": "Eu on Hg's site"}, "method": {"name": "r²SCAN supercell at one k-point, searched from several starting structures in PBEsol, corrected for its size, and set against HSE06's band edges", "program": "VASP 6.6.1, with our DFT code for the band edges and the permittivity, and pydefect 0.10.1 for the correction", "known_error": "Levels of a 4f shell weren't checked against measurement, but in r²SCAN Eu's lay 1.1 and 2.9 eV nearer the valence band, in two crystals, than an empirical model of spectra puts them; formation energies were 0.5 eV off for Schottky and Frenkel pairs, nearly all in halides, and a like calculation of neutral oxygen vacancies was 0.8 eV off."}, "notes": ["Charges from +3 to −1 were calculated, in a supercell of 48 atoms whose images lie 10.8 Å apart. There, at one mean-value k-point, away from Γ, VASP relaxed 20 defect structures with PBEsol, and then, with r²SCAN, the best at each charge that the defect held. A relaxation stops, often at its first step in the second functional, once it is predicted to gain under 4 meV more in the first or 8 meV in the second, and that gain is counted. One that runs out of steps may have up to 50 meV left. The size correction (after Kumagai and Oba) uses a static permittivity of 12.1 to 15.4 by axis, from our DFT code's perturbation theory with r²SCAN. That functional gives this crystal a direct gap of only 0.39 eV, so the permittivity is a rough one, from a coarse k-mesh that avoids the points of high symmetry.", "Where Eu has a partly filled d or f shell, its levels are less sure, since r²SCAN misplaces such a shell. Spin–orbit coupling is left out, though it is strong in the f shell of Eu.", "The remaining notes are on the crystal's structure and ground state.", "r²SCAN puts Cu's and Ag's filled d levels too high, so such a compound's gap is typically 0.6 to 1.1 eV too narrow, and can close."], "caution": "Some of these results are doubtful; see the notes after them.", "values": {"host_band_gap_eV": 1.01, "stable_charges": [0], "transition_levels": [], "formation_energy_with_fermi_level_at_valence_band_top_eV": {"+1": 0.83, "0": 0.7, "-1": 2.36}, "formation_energy_with_fermi_level_in_mid_gap_eV": 0.7, "growth_for_these_energies": {"favours_the_defect": "most", "chemical_potentials_from_elements_at_0_K_eV": {"Eu": -4.07, "Hg": -0.22}, "in_equilibrium_with": ["the phases into which the crystal would decompose, in its place", "solid Cu₄Si from our own calculations", "solid HgTe from the Materials Project", "solid SiS₂ from the Materials Project", "solid Cu₅Si₂S₇ (structure by analogy)", "solid Cu₃SiTe₄ from Alexandria", "solid Eu₂SiS₄ from the Materials Project"]}, "unpaired_electrons": {"0": 7}}, "structure": {"cell": {"a": 12.314, "b": 5.816, "c": 5.8, "beta": 116.01}, "sites": [["Cu", "4c", 0.2499, 0, 0.3033], ["Hg", "2a", 0, 0.5007, 0], ["Si", "2b", 0, 0.0482, 0.5], ["Te", "4c", 0.1412, 0.7927, 0.861], ["S", "4c", 0.1261, 0.2376, 0.4032]], "relaxed_in": "r²SCAN", "starting_structure": "a calculated one from the Open Quantum Materials Database"}, "ground_state": {"method": "r²SCAN", "program": "our DFT code", "energy_above_hull_meV_per_atom": 76, "magnetic_order": "none"}, "notes_on_the_results": {"notes": ["Aligned by the mean electrostatic potential, HSE06's valence-band top lies 0.51 eV below r²SCAN's, and its conduction-band bottom 0.12 eV above r²SCAN's, whose gap is 0.39 eV with the supercell's settings. These values leave out spin–orbit coupling, which narrows the ground state's gap by 0.04 eV. Unless it is said below, a deep level stays put while those edges move, so its depth changes by that edge's shift.", "The defect is neutral at every Fermi level, with no level in the gap. No positive state was found to be stable in the gap (though the crossing (+1/0) lies only 0.13 eV inside the valence band).", "At a charge of 0, with seven unpaired electrons and 99% of the atoms' spin on one Eu, it has 2 S at 2.74 to 2.79 Å, 3 Te at 3.06 to 3.50 Å and 1 Cu at 3.25 Å, where Hg had 2 S at 2.65 Å and 2 Te at 2.79 Å, and lies 1.0 Å off the site.", "These energies put the crystal 76 meV per atom above its competing phases of other formulas, so it is taken as level with them, which narrows the chemical potentials' range or fixes them.", "No growth is in equilibrium with so unstable a crystal. Its own atoms' chemical potentials are on average 0.08 eV higher than those that are used, and one element's may be many times that, which would shift the formation energies, but not the levels.", "At a charge of +1 and −1, where it isn't stable, the last carriers may be the band's own, which only so small a cell holds near the defect. Each charge's spin was set by Hund's rule. Only the nearest neighbours are listed, so longer bonds may be left out."]}, "run_times": {"this_property": ["Our DFT code, r²SCAN single point (8 atoms, 48 k-points): 9 s on 4 vCPUs (AMD EPYC).", "Our DFT code, HSE06 single point with band energies (8 atoms, 75 k-points, bands at 2 k-points): 3.2 min on 16 vCPUs (Intel Xeon).", "Our DFT code, r²SCAN single point with band energies (8 atoms, 5×5×5 k-mesh, bands at 4 k-points): 17 s on 4 vCPUs (AMD EPYC).", "Our DFT code, r²SCAN DFPT permittivity and Born charges with their ground state (8 atoms, 50 k-points): 2.5 min on 16 vCPUs (AMD EPYC).", "Our DFT code, r²SCAN DFPT Γ-point phonons with their ground state (8 atoms, 50 k-points): 13 min on 16 vCPUs (Intel Xeon).", "pydefect, finite-size charge corrections, 19 runs: 2 to 3 s each on 4 vCPUs (AMD EPYC), summing to 45 s.", "Its runs, timed or not, include those on the perfect crystal, and any on an element, but not those behind its hull of competing phases."]}}